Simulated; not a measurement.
{"formula": "Ag5Ga3", "space_group": "Pmm2", "property": "relaxed structure and formation energy", "method": {"name": "r²SCAN", "program": "dft", "known_error": "On alloys and other crystals with few anions or none in our tests, it missed measured formation enthalpies by 0.05 eV per atom and volumes by 1.5% on average. Its competing phases and elements may have used any of our builds. Put on one zero, their energies agreed within 0.13 meV per atom in nine of ten, but about one magnetic run in fifty ended in another state."}, "notes": ["A learned potential took the relaxation's first steps, and DFT finished it. No distortion of lower symmetry was looked for, except any that an order of spins or orbitals brings, so the crystal may be unstable against one.", "The hull is built from a list of measured and predicted phases of these elements, in the same method. Most of those were relaxed by a learned potential and then loosely by DFT, which in a few left the potential's cell as it was.", "In our tests the cohesive energies of 22 transition metals missed by 0.4 eV per atom on average, and a compound carries its elements' errors in proportion.", "The states at the Fermi level are averaged over about 0.1 eV.", "A label such as Ag1 counts that element's sites, in the structure's order.", "The formation energy is relative to fcc Ag and α-Ga.", "Our list of phases has no other structure of this formula, so none was compared."], "values": {"formation_energy_eV_per_atom": 0.04, "energy_above_hull_meV_per_atom": 51, "cohesive_energy_eV_per_atom": 2.82, "band_gap_eV": 0.0, "states_at_fermi_level_per_eV_per_atom": 0.26, "unenhanced_sommerfeld_coefficient_mJ_per_K2_per_mol_of_atoms": 0.62, "density_g_per_cm3": 9.13, "volume_Å3_per_atom": 17.02, "magnetic_order": "none", "dimensions_of_bonding": 3, "is_polar": true, "nearest_neighbours_Å": {"Ag–Ga": 2.82, "Ag–Ag": 2.87}, "neighbours": {"Ag1": "6 Ga (4 at 2.82 and 2 at 2.88 Å) and 6 Ag (2 at 2.87 and 4 at 2.93 Å) [cuboctahedron]", "Ag2": "8 Ag (2 at 2.87, 2 at 2.88 and 4 at 2.93 Å) and 4 Ga at 2.90 Å [cuboctahedron]", "Ag3": "4 Ga at 2.87 Å and 8 Ag (2 at 2.87, 2 at 2.88 and 4 at 2.95 Å) [cuboctahedron]", "Ag4": "2 Ga at 2.85 Å and 10 Ag at 2.87 to 2.95 Å [cuboctahedron]", "Ga1": "6 Ag (4 at 2.85 and 2 at 2.88 Å) and 6 Ga (2 at 2.87 and 4 at 2.89 Å) [cuboctahedron]", "Ga2": "6 Ag (2 at 2.82, 2 at 2.87 and 2 at 2.90 Å) and 6 Ga at 2.85 to 2.91 Å [cuboctahedron]"}, "lowest_mixture_of_other_formulas": [{"formula": "Ag3Ga", "space_group": "R3", "share_of_atoms": 0.833, "formation_energy_eV_per_atom": -0.014, "structure_is_by_analogy": true}, {"formula": "Ga", "share_of_atoms": 0.167}], "energy_above_that_mixture_meV_per_atom": 51}, "structure": {"cell": {"a": 2.868, "b": 5.762, "c": 8.238}, "sites": [["Ag", "1a", 0, 0, 0], ["Ag", "1a", 0, 0, 0.486], ["Ag", "1b", 0, 0.5, 0.4832], ["Ag", "2h", 0.5, 0.2495, 0.7431], ["Ga", "1b", 0, 0.5, 0.986], ["Ga", "2h", 0.5, 0.2529, 0.2363]], "relaxed_in": "r²SCAN", "before_relaxation": {"source": "a calculated one from the Alexandria database", "space_group": "Pmm2", "cell": {"a": 2.984, "b": 5.941, "c": 7.977}, "sites": [["Ag", "1a", 0, 0, 0], ["Ag", "1a", 0, 0, 0.4746], ["Ag", "1b", 0, 0.5, 0.4816], ["Ag", "2h", 0.5, 0.2469, 0.7377], ["Ga", "1b", 0, 0.5, 0.9748], ["Ga", "2h", 0.5, 0.2615, 0.2321]]}}, "notes_on_the_results": {"notes": ["The relaxed crystal is itself among the listed phases, one from Alexandria.", "No lower state came from starting with parallel spins."]}, "run_times": {"relaxation_and_ground_state": ["The learned potential PET-MAD, first guess at the structure, which DFT may not use (8 atoms): 13 s on 4 vCPUs (AMD EPYC).", "r²SCAN single point, 5 runs (8 atoms): from 9 s (216 k-points, light settings) to 26 s (630 k-points) on 4 vCPUs (AMD EPYC), summing to 90 s.", "r²SCAN relaxation, 2 runs (8 atoms): 18 s (300 k-points, 6 steps) and 21 s (630 k-points, 7 steps) on 16 vCPUs (AMD EPYC).", "r²SCAN single point with band energies (8 atoms, 336 k-points, bands at 276 k-points): 14 s on 16 vCPUs (AMD EPYC).", "Together these used 21 vCPU-minutes."]}}